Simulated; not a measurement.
{"formula": "ZrCuAu2", "space_group": "Pmmn", "property": "plasma frequency and Fermi velocity", "method": {"name": "r²SCAN", "program": "The DFT code and BoltzTraP2 26.3.1", "known_error": "In our tests on 28 metals, its plasma frequencies missed the measured ones by 13% in the median and were mostly too high, most of all in the magnets Fe and FeSn, at 1.7 and 2.6 times the measured."}, "notes": ["BoltzTraP2 interpolated the bands from 4631 irreducible k-points. The sums over the Fermi surface are at 300 K, without spin–orbit coupling. The plasma frequency is Drude's, unscreened. All electrons are taken to have one mean free path λ, which isn't calculated. Correlations that make electrons heavier are left out."], "values": {"plasma_frequency_eV": 4.61, "rms_fermi_velocity_1e5_m_per_s": 5.56, "resistivity_times_mean_free_path_1e-16_ohm_m2": 13.6, "lowest_plasma_frequency_eV": 3.73, "highest_plasma_frequency_eV": 5.52, "resistivity_times_mean_free_path_along_best_axis_1e-16_ohm_m2": 9.56, "resistivity_times_mean_free_path_along_worst_axis_1e-16_ohm_m2": 19.6}, "structure": {"origin_choice": 2, "cell": {"a": 4.728, "b": 6.088, "c": 4.744}, "sites": [["Zr", "2a", 0.25, 0.25, 0.1636], ["Cu", "2b", 0.25, 0.75, 0.1809], ["Au", "4e", 0.25, 0.5089, 0.6772]], "relaxed_in": "r²SCAN", "starting_structure": "a calculated one from the Alexandria database"}, "ground_state": {"method": "r²SCAN", "program": "dft", "energy_above_hull_meV_per_atom": 46, "magnetic_order": "none"}, "notes_on_the_results": {"notes": ["The plasma frequency is 5.52 eV along b, 4.41 along c and 3.73 along a, with a root mean square of 4.61. On their own k-mesh, these sums have 0.45 states per eV and atom at the Fermi level.", "The resistivity times λ is 9.56 × 10⁻¹⁶ Ω m² along b, 15.4 along c and 19.6 along a, with a harmonic mean of 13.6."]}, "run_times": {"this_property": ["r²SCAN single point with band energies (8 atoms, 350 k-points, bands at 108 k-points): 18 s on 4 vCPUs (AMD EPYC).", "r²SCAN single point with band energies, 12 runs (8 atoms, 350 k-points): from 10 s (bands at 630 k-points) to 28 s (bands at 1,157 k-points) on 16 vCPUs (AMD EPYC), summing to 3.5 min.", "BoltzTraP2, band interpolation and Boltzmann transport, 4 runs (8 atoms, 6 bands): from 6 s (108 irreducible k-points) to 17 s (1,680 irreducible k-points) on 4 vCPUs (AMD EPYC), summing to 35 s.", "BoltzTraP2, band interpolation and Boltzmann transport (8 atoms, 6 bands, 4,631 irreducible k-points): 2.1 min on 32 vCPUs (AMD EPYC).", "Together these used 2.1 vCPU-hours."]}}